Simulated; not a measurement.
{"series": "Permittivity and gap: perovskite AZrO₃ with 1 In for Zr and 1 interstitial H in 8 formula units, in the lowest arrangement found, stress-free", "what_changes": "A", "about": "These values are gathered from the members' own records, and the series may have further members that aren't given here. A pair of members is compared in the methods that have both. The methods disagree on it if two put it in opposite orders, each by more than any stated margin, and it's otherwise too close to tell if one is within that margin. Signs are counted likewise. A percentage is null where the mean size is within the margin. Agreement between methods doesn't show that they're right.", "quantities": [{"quantity": "1000 over the mean static permittivity", "methods_and_checks": ["DFT in VASP at 0 K, in small ordered cells, from structures that the learned potential PET-MAD proposed. Each functional has its own relaxations. A ferroelectric cell's permittivity is that of one frozen domain. So a dopant or strain that makes it more polar can lower it here, and yet raise it at room temperature, by bringing the Curie point nearer. No such permittivity has a check against measurements. Of the checks against measurements that bear on such cells, r²SCAN+rVV10 passed 2 and missed 1, as the members' records say. It missed the check of changes with doping and alloying. A doped cell is one arrangement in one shape of cell, either of which can decide the sign of a change."], "members": [{"member": "Ba", "note": "By formal charges, its ions' shifts give a polarisation in µC/cm² of 1.4 in r²SCAN+rVV10, 1.3 in PBEsol and 1.1 in the LDA.", "r²SCAN+rVV10": 24.8, "PBEsol": 21.5, "LDA": 24.5}, {"member": "Sr", "note": "By formal charges, its ions' shifts give a polarisation in µC/cm² of 2 in r²SCAN+rVV10, 2.1 in PBEsol and 2.2 in the LDA. Its own record lists a doubt.", "r²SCAN+rVV10": 32.9, "PBEsol": 30.1, "LDA": 34.0}], "agreement": {"margin": 0.5, "all methods": {"on_each_member's_sign": {"agree": 2, "disagree": 0}, "on_each_pair's_order": {"agree": 1, "disagree": 0}}, "PBEsol against r²SCAN+rVV10": {"on_each_member's_sign": {"agree": 2, "disagree": 0}, "on_each_pair's_order": {"agree": 1, "disagree": 0}, "mean_difference": -3.05, "mean_absolute_difference_as_percent_of_the_mean_size": 10.6, "mean_absolute_difference_in_changes_between_members_as_percent_of_their_mean_size": 6.2}, "LDA against r²SCAN+rVV10": {"on_each_member's_sign": {"agree": 2, "disagree": 0}, "on_each_pair's_order": {"agree": 1, "disagree": 0}, "mean_difference": 0.4, "mean_absolute_difference_as_percent_of_the_mean_size": 2.4, "mean_absolute_difference_in_changes_between_members_as_percent_of_their_mean_size": 17.3}}}, {"quantity": "the permittivity between fields of ±1 MV/cm along the most polarisable axis", "methods_and_checks": ["DFT in VASP at 0 K, in small ordered cells, from structures that the learned potential PET-MAD proposed. Each functional has its own relaxations. For such cells it has no check against measurements. A doped cell is one arrangement in one shape of cell, either of which can decide the sign of a change."], "members": [{"member": "Ba", "r²SCAN+rVV10": 45.7, "PBEsol": 54.1, "LDA": 46.6}, {"member": "Sr", "note": "Its own record lists a doubt.", "r²SCAN+rVV10": 35.3, "PBEsol": 39.9, "LDA": 34.9}], "agreement": {"margin": 1.4, "all methods": {"on_each_member's_sign": {"agree": 2, "disagree": 0}, "on_each_pair's_order": {"agree": 1, "disagree": 0}}, "PBEsol against r²SCAN+rVV10": {"on_each_member's_sign": {"agree": 2, "disagree": 0}, "on_each_pair's_order": {"agree": 1, "disagree": 0}, "mean_difference": 6.5, "mean_absolute_difference_as_percent_of_the_mean_size": 16.0, "mean_absolute_difference_in_changes_between_members_as_percent_of_their_mean_size": 36.5}, "LDA against r²SCAN+rVV10": {"on_each_member's_sign": {"agree": 2, "disagree": 0}, "on_each_pair's_order": {"agree": 1, "disagree": 0}, "mean_difference": 0.25, "mean_absolute_difference_as_percent_of_the_mean_size": 1.6, "mean_absolute_difference_in_changes_between_members_as_percent_of_their_mean_size": 12.5}}}, {"quantity": "the gap, in eV", "methods_and_checks": ["DFT in VASP at 0 K, in small ordered cells, from structures that the learned potential PET-MAD proposed. Each functional has its own relaxations, but for the hybrids and any G₀W₀, which are on the r²SCAN+rVV10 structures. Of the checks against measurements that bear on such cells, HSE06 passed 1 and missed none, as the members' records say. A doped cell is one arrangement in one shape of cell, either of which can decide the sign of a change."], "members": [{"member": "Ba", "r²SCAN+rVV10": 3.69, "PBEsol": 3.21, "LDA": 3.21, "HSE06": 4.71, "dielectric-dependent hybrid": 5.07}, {"member": "Sr", "note": "Its own record lists a doubt.", "r²SCAN+rVV10": 4.07, "PBEsol": 3.56, "LDA": 3.57, "HSE06": 5.11, "dielectric-dependent hybrid": 5.58}], "agreement": {"margin": 0.02, "all methods": {"on_each_member's_sign": {"agree": 2, "disagree": 0}, "on_each_pair's_order": {"agree": 1, "disagree": 0}}, "PBEsol against r²SCAN+rVV10": {"on_each_member's_sign": {"agree": 2, "disagree": 0}, "on_each_pair's_order": {"agree": 1, "disagree": 0}, "mean_difference": -0.495, "mean_absolute_difference_as_percent_of_the_mean_size": 12.8, "mean_absolute_difference_in_changes_between_members_as_percent_of_their_mean_size": 7.9}, "LDA against r²SCAN+rVV10": {"on_each_member's_sign": {"agree": 2, "disagree": 0}, "on_each_pair's_order": {"agree": 1, "disagree": 0}, "mean_difference": -0.49, "mean_absolute_difference_as_percent_of_the_mean_size": 12.6, "mean_absolute_difference_in_changes_between_members_as_percent_of_their_mean_size": 5.3}, "HSE06 against r²SCAN+rVV10": {"on_each_member's_sign": {"agree": 2, "disagree": 0}, "on_each_pair's_order": {"agree": 1, "disagree": 0}, "mean_difference": 1.03, "mean_absolute_difference_as_percent_of_the_mean_size": 26.5, "mean_absolute_difference_in_changes_between_members_as_percent_of_their_mean_size": 5.3}, "dielectric-dependent hybrid against r²SCAN+rVV10": {"on_each_member's_sign": {"agree": 2, "disagree": 0}, "on_each_pair's_order": {"agree": 1, "disagree": 0}, "mean_difference": 1.45, "mean_absolute_difference_as_percent_of_the_mean_size": 37.2, "mean_absolute_difference_in_changes_between_members_as_percent_of_their_mean_size": 34.2}}}]}